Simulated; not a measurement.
{"material": "amorphous SiO₂/largely crystalline HfO₂ with an oxide layer of 50% Ce and 50% Gd", "family": "dipole layers between amorphous silica and largely crystalline hafnia", "design": {"dopant": "Ce", "codopant": "Gd", "share": 50}, "added_cations_1e14_per_cm2": {"Ce": 3.63, "Gd": 3.63}, "method": "Learned potentials made this structure. NEP89 quenched the two films, and PET-MAD relaxed them, and then, with every mass set to 25 u, melted the middle of the stack at 5000 K, held it at 3200 K for 4.5 ps, cooled it to 1400 K in 9 ps and then to 100 K, and relaxed it. r²SCAN in VASP at 420 eV (PAW, Γ point, dipole correction) then relaxed it for up to 12 steps, towards 0.12 eV/Å. Atoms tagged 0 stayed where the potentials put them, and those tagged 2 moved as one body. A threshold shift is the vacuum step of a blank, which is the same stack with a layer of HfO₂, less this stack's. The learned potential is poor for open 4f shells, so it melted Y in place of Gd, and only the DFT relaxation tells the two apart. There Gd is trivalent, with its 4f electrons held in the core, so their levels are left out of the gap. Our DFT code has no PAW file of Eu, Gd or Yb with 4f in the core, so VASP calculated these cells. The undoped ones are our DFT code's.", "check_against_measurements": "This method missed its check: for six elements, differences between mean shifts were 0.32 V off, where 0.25 was allowed and predicting no change gives 0.44. That supports a large change's direction, and not its size. The other quantities are unchecked. No measured shift was compared for Ce. Measured with Gd alone, in other stacks: about −0.35 V from a cap of unknown dose, though +0.11 V without the gate's silicon overlayer (Caraveo-Frescas et al., Applied Physics Letters, 2012).", "limits": "There is no silicon channel, gate metal or fixed charge, and the layer was put at the interface by hand. The potentials have no explicit long-range electrostatics. PET-MAD's energies favour large dipoles more than r²SCAN's do, so it probably exaggerates differences between layers. The slab's free faces can set its gap. The melt's height is fixed by an assumed volume for each oxide, which the added thickness mostly repeats.", "note": "This is one small glass. Its step scatters from glass to glass by 0.6 to 1.2 V, depending on the layer, so only the mean of many is a prediction. A state's shares are of its weight inside VASP's PAW spheres, and another division would give other shares.", "zero_of_the_shifts": "The blank only adds HfO₂ to HfO₂, which should shift nothing, yet its vacuum step lies 0.26 ± 0.05 V from that of the stack with no layer, for an unknown cause. So the zero of these shifts is unsure by about that much, and those from the blank were mostly more negative than the measured ones.", "threshold_shift_of_all_cells_V": {"mean": -0.372, "standard_error": 0.061, "cells": 125, "mean_from_the_stack_with_no_layer": -0.116}, "r2SCAN": {"vacuum_step_hafnia_less_silica_eV": -1.249, "slab_gap_eV": 1.25, "highest_filled_state_shares": {"O": 0.9, "Si": 0.0, "Hf": 0.05, "Gd": 0.04, "Ce": 0.01}, "lowest_empty_state_shares": {"O": 0.02, "Si": 0.0, "Hf": 0.0, "Gd": 0.0, "Ce": 0.98}, "threshold_shift_V": -0.391, "largest_force_left_eV_per_angstrom": 0.126, "dopants": {"Ce": {"effective_coordination_number": 4.91, "oxygen_bond_angstrom": 2.221, "share_of_its_oxygens_on_Si": 0.29, "share_of_its_oxygens_on_Hf": 0.65}, "Gd": {"effective_coordination_number": 5.73, "oxygen_bond_angstrom": 2.306, "share_of_its_oxygens_on_Si": 0.11, "share_of_its_oxygens_on_Hf": 0.89}}, "Si_O_Si_bridges": 45, "oxygens_on_one_Si": 6, "O_O_bonds": 0}, "HSE06_on_that_structure": {"slab_gap_eV": 2.632}, "structure_from_the_learned_potentials": {"cell_angstrom": [10.5, 10.5, 29.0], "elements": "O O Si O Si O Si O O O O Si O Si O O Si O O O O O O Si O O O O Si O O O Si Si Si O O Si O O Si O Si O O Si Si O O Si O Si Si O Si Si O O O O O O O O O O O Si O O Si Si O O Hf Hf O O O Hf Hf O O O O Hf Hf O Hf O Hf Hf O O O O O O O Hf Hf O O O O O O O O O Hf Hf O O O Hf Hf O O Hf O Hf O O O O Hf O Hf Hf O Hf Hf O O O O O Hf O Hf O O O O O O Gd Gd Ce O Ce O O Gd O O O Gd O O Ce O O Ce O", "tags": "0000110011101101010100000011000010000101101100111010111101000110010010101112212211121221222121112122111121111221121212222122211122211222121212211111111111111111111111", "positions_angstrom": [[2.664, 7.051, 7.256], [5.564, 3.476, 7.728], [6.219, 0.589, 6.758], [2.446, 10.055, 8.668], [4.271, 4.064, 11.581], [6.558, 1.82, 10.533], [6.163, 3.412, 6.227], [1.375, 8.033, 5.223], [7.889, 10.086, 10.092], [6.668, 6.663, 9.88], [7.796, 8.14, 12.413], [8.824, 4.387, 7.045], [6.14, 8.398, 15.468], [9.054, 4.167, 12.989], [7.292, 1.156, 7.87], [0.814, 5.562, 10.785], [5.41, 6.345, 5.734], [4.072, 7.07, 9.605], [6.736, 7.254, 5.424], [0.091, 10.03, 9.887], [0.376, 8.959, 7.475], [8.032, 5.595, 7.725], [9.531, 3.603, 8.285], [0.558, 3.048, 8.307], [3.46, 4.846, 8.306], [6.916, 9.828, 6.023], [4.872, 5.559, 11.604], [7.89, 3.622, 11.974], [0.179, 8.973, 5.876], [4.008, 6.889, 5.04], [3.392, 2.081, 8.328], [5.607, 4.732, 5.41], [1.155, 4.055, 11.192], [7.649, 8.38, 6.215], [3.836, 6.4, 8.183], [9.908, 4.815, 5.905], [5.872, 1.86, 5.761], [9.353, 0.136, 10.69], [5.21, 6.528, 7.332], [1.287, 7.844, 9.717], [9.112, 7.363, 12.977], [7.77, 8.082, 7.826], [5.27, 6.896, 10.72], [9.288, 6.892, 9.677], [9.162, 8.438, 5.578], [3.307, 0.58, 7.705], [7.906, 6.81, 8.826], [9.452, 0.194, 12.292], [0.058, 3.561, 12.351], [0.934, 4.253, 5.799], [8.143, 10.17, 15.966], [4.21, 3.451, 8.591], [7.595, 1.105, 9.485], [5.238, 3.088, 12.524], [1.063, 9.237, 8.904], [6.752, 2.476, 12.022], [0.987, 2.714, 5.178], [4.541, 3.434, 10.142], [1.383, 4.032, 7.328], [1.86, 5.415, 5.166], [4.829, 0.07, 7.454], [1.114, 3.129, 9.844], [9.087, 1.621, 9.96], [2.594, 0.757, 6.25], [7.766, 3.491, 6.246], [9.099, 7.876, 14.514], [0.278, 0.039, 5.37], [2.464, 6.873, 5.636], [3.118, 8.632, 14.263], [0.528, 1.597, 7.559], [0.155, 7.019, 10.546], [1.073, 1.298, 6.029], [0.322, 0.842, 15.451], [2.332, 3.033, 19.93], [9.197, 5.416, 19.414], [2.462, 8.719, 23.54], [0.992, 8.722, 22.146], [5.118, 8.171, 11.658], [8.962, 8.73, 21.939], [2.464, 1.717, 23.539], [8.829, 8.658, 19.791], [10.25, 10.084, 20.263], [7.621, 4.064, 19.032], [1.316, 10.47, 23.96], [5.383, 3.342, 20.306], [2.463, 5.215, 23.537], [10.38, 3.468, 22.424], [0.906, 0.997, 18.139], [7.716, 5.22, 23.524], [3.761, 6.968, 23.91], [5.126, 6.969, 22.434], [5.316, 1.781, 14.6], [3.76, 10.468, 23.915], [2.359, 9.478, 17.029], [2.788, 10.407, 19.792], [5.185, 10.477, 13.29], [8.963, 1.719, 21.942], [4.876, 6.919, 20.33], [0.995, 5.218, 22.141], [5.124, 10.469, 22.436], [2.508, 5.766, 19.984], [2.369, 7.745, 19.509], [5.261, 0.05, 20.321], [9.935, 9.094, 17.896], [3.708, 8.723, 21.954], [9.648, 2.748, 17.345], [10.094, 7.12, 20.246], [4.306, 3.342, 15.297], [2.225, 3.396, 17.11], [6.238, 8.72, 22.14], [5.127, 3.468, 22.433], [3.929, 4.651, 16.728], [9.898, 3.448, 20.188], [6.24, 1.717, 22.147], [8.014, 0.957, 18.512], [10.381, 6.969, 22.422], [1.281, 9.505, 18.794], [9.013, 6.972, 23.892], [6.57, 10.467, 23.958], [7.715, 8.72, 23.525], [8.966, 5.221, 21.939], [4.087, 8.414, 16.022], [1.316, 3.469, 23.96], [9.011, 10.472, 23.902], [3.712, 1.716, 21.953], [4.775, 8.862, 17.928], [3.833, 1.739, 19.829], [2.71, 1.363, 14.269], [7.718, 1.718, 23.53], [10.378, 10.472, 22.427], [3.76, 3.465, 23.909], [4.219, 8.811, 19.786], [0.834, 3.127, 18.586], [6.24, 5.22, 22.139], [6.571, 3.473, 23.955], [1.318, 6.966, 23.955], [3.837, 5.105, 18.788], [9.011, 3.471, 23.895], [9.532, 0.689, 17.083], [3.712, 5.215, 21.953], [5.953, 5.242, 19.34], [0.994, 1.72, 22.145], [6.572, 6.971, 23.953], [3.631, 6.49, 16.167], [9.043, 5.76, 12.804], [4.633, 0.219, 15.791], [7.404, 8.817, 18.446], [6.224, 0.12, 17.431], [8.272, 7.893, 16.613], [2.64, 1.166, 16.402], [0.913, 5.187, 18.975], [7.221, 9.576, 13.815], [1.797, 0.175, 12.051], [8.867, 3.76, 14.51], [7.931, 3.875, 16.53], [7.536, 6.517, 19.824], [4.409, 1.59, 17.989], [8.907, 5.866, 17.455], [7.771, 2.261, 20.119], [6.66, 2.061, 16.025], [7.041, 1.547, 13.305], [3.531, 9.468, 12.504], [10.378, 7.737, 11.98], [2.656, 3.956, 11.875], [0.721, 1.217, 13.41], [5.895, 4.953, 17.326]]}, "structure_after_r2SCAN": {"cell_angstrom": [10.5, 10.5, 29.0], "elements": "O O Si O Si O Si O O O O Si O Si O O Si O O O O O O Si O O O O Si O O O Si Si Si O O Si O O Si O Si O O Si Si O O Si O Si Si O Si Si O O O O O O O O O O O Si O O Si Si O O Hf Hf O O O Hf Hf O O O O Hf Hf O Hf O Hf Hf O O O O O O O Hf Hf O O O O O O O O O Hf Hf O O O Hf Hf O O Hf O Hf O O O O Hf O Hf Hf O Hf Hf O O O O O Hf O Hf O O O O O O Gd Gd Ce O Ce O O Gd O O O Gd O O Ce O O Ce O", "tags": "0000110011101101010100000011000010000101101100111010111101000110010010101112212211121221222121112122111121111221121212222122211122211222121212211111111111111111111111", "positions_angstrom": [[2.664, 7.051, 7.256], [5.564, 3.476, 7.728], [6.219, 0.589, 6.758], [2.446, 10.055, 8.668], [4.353, 4.086, 11.568], [6.595, 1.882, 10.433], [6.163, 3.412, 6.227], [1.375, 8.033, 5.223], [7.815, 10.061, 10.077], [6.732, 6.63, 9.864], [7.972, 8.016, 12.183], [8.824, 4.387, 7.045], [6.262, 8.228, 15.125], [9.187, 4.132, 12.813], [7.292, 1.156, 7.87], [0.935, 5.5, 10.63], [5.41, 6.345, 5.734], [4.122, 7.062, 9.607], [6.736, 7.254, 5.424], [0.016, 9.85, 9.84], [0.376, 8.959, 7.475], [8.032, 5.595, 7.725], [9.531, 3.603, 8.285], [0.558, 3.048, 8.307], [3.46, 4.846, 8.306], [6.916, 9.828, 6.023], [4.945, 5.58, 11.604], [8.0, 3.682, 11.777], [0.179, 8.973, 5.876], [4.008, 6.889, 5.04], [3.392, 2.081, 8.328], [5.607, 4.732, 5.41], [1.274, 4.025, 11.115], [7.649, 8.38, 6.215], [3.836, 6.4, 8.183], [9.908, 4.815, 5.905], [5.872, 1.86, 5.761], [9.321, 0.008, 10.637], [5.21, 6.528, 7.332], [1.408, 7.782, 9.596], [9.304, 7.319, 12.8], [7.77, 8.082, 7.826], [5.35, 6.902, 10.699], [9.379, 6.862, 9.605], [9.162, 8.438, 5.578], [3.307, 0.58, 7.705], [7.954, 6.807, 8.814], [9.449, 0.03, 12.238], [0.158, 3.505, 12.219], [0.934, 4.253, 5.799], [8.255, 10.044, 15.662], [4.21, 3.451, 8.591], [7.616, 1.09, 9.455], [5.377, 3.118, 12.452], [1.095, 9.195, 8.877], [6.872, 2.532, 11.902], [0.987, 2.714, 5.178], [4.571, 3.448, 10.129], [1.383, 4.032, 7.328], [1.86, 5.415, 5.166], [4.829, 0.07, 7.454], [1.192, 3.057, 9.808], [9.135, 1.523, 9.941], [2.594, 0.757, 6.25], [7.766, 3.491, 6.246], [9.299, 7.882, 14.297], [0.278, 0.039, 5.37], [2.464, 6.873, 5.636], [3.24, 8.588, 13.971], [0.528, 1.597, 7.559], [0.282, 6.957, 10.417], [1.073, 1.298, 6.029], [0.473, 0.684, 15.163], [2.483, 2.819, 19.565], [9.386, 5.221, 19.09], [2.647, 8.51, 23.15], [1.177, 8.513, 21.757], [5.261, 8.197, 11.614], [9.148, 8.521, 21.549], [2.649, 1.508, 23.15], [8.993, 8.43, 19.437], [10.444, 9.862, 19.908], [7.78, 3.928, 18.711], [1.502, 10.261, 23.571], [5.53, 3.132, 19.929], [2.648, 5.006, 23.148], [10.565, 3.259, 22.034], [1.061, 0.789, 17.81], [7.902, 5.012, 23.134], [3.946, 6.759, 23.52], [5.311, 6.76, 22.044], [5.493, 1.686, 14.383], [3.945, 10.259, 23.525], [2.506, 9.291, 16.688], [2.957, 10.192, 19.415], [5.414, 10.534, 12.969], [9.148, 1.51, 21.552], [5.092, 6.742, 19.957], [1.18, 5.009, 21.751], [5.309, 10.26, 22.047], [2.608, 5.553, 19.638], [2.537, 7.53, 19.153], [5.422, -0.15, 19.924], [10.077, 8.891, 17.571], [3.894, 8.514, 21.564], [9.801, 2.535, 17.036], [10.304, 6.911, 19.894], [4.406, 3.187, 15.032], [2.339, 3.213, 16.758], [6.424, 8.512, 21.751], [5.312, 3.259, 22.044], [4.033, 4.498, 16.441], [10.077, 3.252, 19.833], [6.426, 1.508, 21.758], [8.217, 0.738, 18.21], [10.567, 6.761, 22.033], [1.437, 9.292, 18.457], [9.199, 6.764, 23.502], [6.755, 10.258, 23.569], [7.901, 8.512, 23.136], [9.152, 5.012, 21.549], [4.224, 8.228, 15.673], [1.501, 3.26, 23.571], [9.197, 10.263, 23.512], [3.898, 1.507, 21.564], [4.894, 8.651, 17.567], [3.971, 1.536, 19.478], [2.85, 1.127, 13.868], [7.903, 1.509, 23.14], [10.563, 10.263, 22.037], [3.946, 3.256, 23.52], [4.373, 8.599, 19.422], [0.982, 2.903, 18.227], [6.426, 5.012, 21.75], [6.756, 3.264, 23.565], [1.504, 6.758, 23.565], [3.974, 4.914, 18.478], [9.196, 3.262, 23.505], [9.681, 0.486, 16.777], [3.898, 5.006, 21.564], [6.109, 5.09, 19.014], [1.18, 1.512, 21.755], [6.757, 6.762, 23.564], [3.759, 6.314, 15.817], [9.252, 5.718, 12.681], [4.795, 0.052, 15.445], [7.532, 8.646, 18.145], [6.354, -0.063, 17.163], [8.369, 7.683, 16.304], [2.789, 0.953, 16.066], [1.066, 4.971, 18.603], [7.33, 9.504, 13.524], [1.801, 0.092, 11.71], [8.992, 3.653, 14.3], [8.056, 3.728, 16.29], [7.746, 6.371, 19.462], [4.475, 1.426, 17.621], [9.095, 5.689, 17.151], [7.903, 2.076, 19.782], [6.778, 1.914, 15.834], [7.239, 1.59, 13.148], [3.648, 9.602, 12.281], [10.586, 7.685, 11.852], [2.739, 3.951, 11.859], [0.799, 1.129, 13.135], [6.017, 4.839, 17.017]]}, "run_times": ["melt and quench of 2 cells with the learned potential PET-MAD, 64 runs (166 atoms): 2,301 to 6,951 s each on 4 vCPUs (AMD EPYC, Intel Xeon).", "r²SCAN relaxation in VASP, 128 runs (166 atoms): 1,410 to 22,341 s each on 16 vCPUs (AMD EPYC, Intel Xeon).", "HSE06 single point in VASP, 4 runs (166 atoms): 1,555 to 2,785 s each on 16 vCPUs (AMD EPYC, Intel Xeon)."]}